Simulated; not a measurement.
{"formula": "Hf5Ge3", "space_group": "P6_3/mcm", "property": "dilute substitutional solute", "of": {"solute": "W"}, "method": {"name": "r²SCAN supercell, relaxed in a fixed cell and corrected for its strain", "program": "dft", "known_error": "In pure non-magnetic metals, plain r²SCAN missed 22 measured heats of solution by 0.13 eV on average and up to 0.5, 32 changes of volume by 0.6 Å³ and up to 3.8, with transition metals' the worst, and 18 bindings with a vacancy by 0.07 eV and up to 0.2, and all three heats at saturation were 0.3 to 0.7 eV too high; no compound was checked."}, "notes": ["One atom of W took the place of one of Hf or Ge in a supercell of 48 atoms that repeats every 9.7 Å, and the atoms were relaxed in the fixed cell. Each of three unlike sites was calculated.", "An element's sites are numbered in the order in which the structure lists them.", "The values leave out spin–orbit coupling."], "values": {"replaces": "Hf", "site": ["Hf", "4d", "1/3", "2/3", 0], "heat_of_solution_from_its_element_eV": 0.48, "chemical_potential_of_the_replaced_atom_for_that_heat_from_its_element_eV": -0.51, "heat_of_solution_at_saturation_eV": 0.48, "change_of_volume_Å3_per_solute_atom": -7.1}, "structure": {"cell": {"a": 7.96, "c": 5.53}, "sites": [["Hf", "4d", "1/3", "2/3", 0], ["Hf", "6g", 0.2525, 0, 0.25], ["Ge", "6g", 0.6109, 0, 0.25]], "relaxed_in": "r²SCAN", "starting_structure": "a calculated one from the Materials Project"}, "ground_state": {"method": "r²SCAN", "program": "dft", "energy_above_hull_meV_per_atom": 8, "magnetic_order": "none"}, "notes_on_the_results": {"notes": ["Its heat of solution on Hf1 is 0.48 eV, counted from bcc W (space group Im-3m). That is for the growth of the host that favours the solute most, with a chemical potential, counted from the element at 0 K, of −0.51 eV for Hf, in equilibrium with solid Hf₃Ge₂ from the Materials Project and solid Hf₂Ge from the Materials Project. The heat would be 1.79 eV on Hf2 and 1.89 eV on Ge, in the growth that favours each. None of the compounds of W that were calculated would form first in that growth, so the heat at saturation is the same. The higher the heat at saturation, the less dissolves.", "With the W on Hf1, relaxing moves the nearest atoms: 2 Hf by 0.05 Å inwards; 6 Ge by 0.04 Å inwards. The W stays on the site, and as nearest neighbours has 2 Hf at 2.71 Å and 6 Ge at 2.79 Å. By the cell's stress and the host's bulk modulus, each atom of W would shrink the crystal by 7.1 Å³, or 37% of a mean atom's volume. For the fixed cell's strain, 0.02 eV has been taken off its energy there. The W has next to no moment.", "On Hf2 the W would change the volume by −6.4 Å³, and has 5 Ge at 2.68 to 3.06 Å and 4 Hf at 3.10 to 3.20 Å. On Ge it would change the volume by +5.4 Å³, and has 9 Hf at 2.79 to 3.03 Å and 2 Ge at 3.01 Å.", "No site between the atoms was calculated. Each cell was relaxed again after the W had been pushed 0.3 Å off its place, so that no symmetry could hold it. That gained no more than 0.02 eV. A lower form may still have been missed. Zero-point motion and the entropy of vibrations are left out."]}, "run_times": {"this_property": ["Choice of a supercell: 2 s on 16 vCPUs (AMD EPYC).", "r²SCAN single point (16 atoms, 588 k-points): 23 s on 16 vCPUs (AMD EPYC).", "r²SCAN single point, 8 runs: from 24 s (16 atoms, 588 k-points) to 4.4 min (48 atoms, 196 k-points) on 16 vCPUs (AMD EPYC), summing to 16 min.", "r²SCAN relaxation in a fixed cell, 9 runs (48 atoms, 3×3×3 k-mesh): from 49 s to 2.9 min (both of those: 5 steps) on 16 vCPUs, summing to 16 min.", "Together these used 8.6 vCPU-hours.", "Its runs, timed or not, include those on the perfect crystal, but not any shared ones behind its elements' energies and its competing phases."]}}